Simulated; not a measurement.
{"material": "La3Ni3Zn", "space_group": "Cmcm (63)", "method": "Plane-wave PAW DFT in our DFT code, on a perfect, fully ordered crystal, which may really be disordered, or stable only at another pressure or temperature. The main method, r²SCAN, relaxed it at 0 K within its space group, and searched its primitive cell for a lower electronic or magnetic state. Its Fermi surface is in r²SCAN, PBEsol, LAK (the meta-GGA of Lebeda, Aschebrock and Kümmel), HSE06 and r²SCAN with spin–orbit coupling, all from that structure and any moments, with no further search. Spin–orbit coupling is left out unless it's named. The interpolated bands were cut into sheets at a row of energies, for a thermal mean at 295 K, and Chambers's formula was summed over the electrons' semiclassical orbits on them, without magnetic breakdown. Except in any section on phonons, the scattering isn't calculated. Every state is assumed to have either the same mean free path λ or the same relaxation time, whose size then cancels from the weak-field Hall coefficient. In r²SCAN, PBEsol, LAK and r²SCAN with spin–orbit coupling the sheets are the program's coarser ones, since the run with the usual ones failed. The Hall tensors for assumed scattering in r²SCAN, PBEsol, LAK and r²SCAN with spin–orbit coupling, at 295 K, and any bands' parts of them, come instead from further runs, in which our own code summed the weak-field limit of Chambers's formula over the sheets' triangles, with no orbits. Those sheets were cut at the usual accuracy, though in LAK and r²SCAN with spin–orbit coupling without the program's optional refinement.", "definitions": "The Hall tensor R is that of E = (R B) × J, and is negative for electrons. Its mean is a third of its trace. The Hall density is 1/|eR|, from that mean, and counts the carriers only for a single round pocket. ρλ is the resistivity times an equal path, and its mean is that of the mean conductivity. The Hall mobility is the size of the mean R over the mean resistivity, so in an anisotropic metal it mixes directions. It's left out where the anisotropy is extreme, or puts it above the mobility for every choice of axes. The ballistic conductance is per area of the named plane. x lies along a, y in the plane of a and b, and z at right angles to both.", "tests": "Our tests, as shares of a Hall tensor's largest component (or of 0.5e-10 m³/C, if that is more), for assumed scattering: in the main method, finer meshes and sheets moved about 4,000 metals' tensors at 0 K by a median 0.3%, about one in 100 by over 10%, and the worst by 56%. Our own sum over the triangles stands in for the orbits where the usual sheets failed, where ρλ differs over tenfold between directions, or where the tensors at 0 and 295 K lie very far apart. In PBEsol, VASP with BoltzTraP2 repeated 131 cells of up to 8 atoms within a median 2.5% for equal paths and 5% for equal times, though a tenth were over about 20% off, and the worst 73%. The finer settings moved the mean transverse magnetoresistance at 100 T nm by a median 0.3% of itself and up to 20%, where it's over 0.001%. HSE06's k-mesh is twice as coarse as the others', and neither it nor the phonons' meshes were tested.", "lab_check": "Our Hall coefficients missed their lab check, which was fixed beforehand for equal paths. In 15 nonmagnetic compounds at room temperature, two of them silicides and none an aluminide, the main method's differed from the measured ones by a median 59%, with one sign wrong, and 5 of 14 elements' signs were wrong too. For equal times the compounds' differed by 57%, with no sign wrong. With the phonons' own scattering they differed by 39%, with no sign wrong, in the 14 that gave a value. Most of the measurements are of films or were read off figures, and three doubtful ones were left out. Other studies of three of our worst misses, which we looked for only afterwards, differ from those used by up to tenfold and lie nearer to ours, so these figures may overstate our errors up to twofold.", "doubts": ["Some of these results are doubtful; see the notes after them."], "with_the_phonons'_scattering": "Its phonons weren't calculated, so its stability is unchecked too.", "Hall_coefficient_at_295_K_for_assumed_scattering_1e-10_m3_C": {"r²SCAN": {"equal_mean_free_paths": {"field along a": -6.66, "field along b": 0.7, "field along c": -1.39, "mean": -2.45}, "equal_relaxation_times": {"field along a": -4.67, "field along b": -0.906, "field along c": -2.79, "mean": -2.79}}, "PBEsol": {"equal_mean_free_paths": {"field along a": -4.31, "field along b": 0.455, "field along c": -1.98, "mean": -1.95}, "equal_relaxation_times": {"field along a": -2.89, "field along b": -0.831, "field along c": -3.03, "mean": -2.25}}, "LAK": {"equal_mean_free_paths": {"field along a": -8.14, "field along b": -0.108, "field along c": -1.86, "mean": -3.37}, "equal_relaxation_times": {"field along a": -5.47, "field along b": -1.43, "field along c": -2.87, "mean": -3.25}}, "HSE06": {"equal_mean_free_paths": {"field along a": -3.63, "field along b": -0.91, "field along c": -2.15, "mean": -2.23}, "equal_relaxation_times": {"field along a": -2.69, "field along b": -2.16, "field along c": -2.39, "mean": -2.41}}, "r²SCAN with spin–orbit coupling": {"equal_mean_free_paths": {"field along a": -7.49, "field along b": 0.657, "field along c": -1.32, "mean": -2.72}, "equal_relaxation_times": {"field along a": -5.23, "field along b": -0.705, "field along c": -2.68, "mean": -2.87}}}, "its_mean_for_equal_paths": {"sign": "All 5 methods with a value have it negative, though they share that assumption.", "range_across_methods_1e-10_m3_C": 1.42, "as_percent_of_their_mean_size": 56.0}, "from_that_mean": {"r²SCAN": {"sign": "as of electrons", "Hall_density_1e22_per_cm3": 2.55, "Hall_density_per_atom": 0.536, "Hall_mobility_for_each_nm_of_path_cm2_V_s": 1.21}, "PBEsol": {"sign": "as of electrons", "Hall_density_1e22_per_cm3": 3.21, "Hall_density_per_atom": 0.675, "Hall_mobility_for_each_nm_of_path_cm2_V_s": 0.987}, "LAK": {"sign": "as of electrons", "Hall_density_1e22_per_cm3": 1.85, "Hall_density_per_atom": 0.39, "Hall_mobility_for_each_nm_of_path_cm2_V_s": 1.62}, "HSE06": {"sign": "as of electrons", "Hall_density_1e22_per_cm3": 2.8, "Hall_density_per_atom": 0.588, "Hall_mobility_for_each_nm_of_path_cm2_V_s": 1.1}, "r²SCAN with spin–orbit coupling": {"sign": "as of electrons", "Hall_density_1e22_per_cm3": 2.3, "Hall_density_per_atom": 0.483, "Hall_mobility_for_each_nm_of_path_cm2_V_s": 1.3}}, "by_band_in_r²SCAN_for_equal_paths": {"about": "The bands near the Fermi level, upwards in energy, but for those with next to no part. Two that a screw axis sticks together on a face of the zone count as one.", "bands": [{"percent_of_the_conductivity": 17.7, "part_of_the_mean_Hall_coefficient_1e-10_m3_C": 1.48}, {"percent_of_the_conductivity": 68.5, "part_of_the_mean_Hall_coefficient_1e-10_m3_C": 1.13}, {"percent_of_the_conductivity": 13.9, "part_of_the_mean_Hall_coefficient_1e-10_m3_C": -5.06}]}, "magnetoresistance": {"about": "The rise of the resistivity in a field, in % and to no finer than 0.001, for equal paths. It depends only on the field times the path. A mean is over fields and currents along x, y and z. These values have no lab check.", "transverse_mean": {"r²SCAN": {"100 T nm": 3.5, "1000 T nm": 70.0}, "PBEsol": {"100 T nm": 3.5, "1000 T nm": 70.0}, "LAK": {"100 T nm": 3.4, "1000 T nm": 69.0}, "HSE06": {"100 T nm": 3.5, "1000 T nm": 71.0}, "r²SCAN with spin–orbit coupling": {"100 T nm": 3.6, "1000 T nm": 77.0}}, "longitudinal_mean": {"r²SCAN": {"100 T nm": 1.5, "1000 T nm": 21.0}, "PBEsol": {"100 T nm": 1.5, "1000 T nm": 20.0}, "LAK": {"100 T nm": 1.5, "1000 T nm": 20.0}, "HSE06": {"100 T nm": 1.6, "1000 T nm": 21.0}, "r²SCAN with spin–orbit coupling": {"100 T nm": 1.3, "1000 T nm": 18.0}}, "in_r²SCAN_at_100_T_nm": {"field along x": {"current along x": 1.1, "current along y": 3.3, "current along z": 3.0}, "field along y": {"current along x": 3.2, "current along y": 2.1, "current along z": 4.5}, "field along z": {"current along x": 2.8, "current along y": 4.2, "current along z": 1.4}}}, "Fermi_surface": {"r²SCAN": {"rho_lambda_1e-16_ohm_m2": {"along a": 15.1, "along b": 28.1, "along c": 21.7, "mean": 20.3}, "mean_speed_1e5_m_s": 3.08, "ballistic_conductance_1e15_S_m2": {"(001)": 0.34, "(100)": 0.441, "(010)": 0.292, "(110)": 0.424, "(101)": 0.438, "(011)": 0.328, "(111)": 0.421}}, "PBEsol": {"rho_lambda_1e-16_ohm_m2": {"along a": 15.1, "along b": 27.0, "along c": 20.3, "mean": 19.7}, "mean_speed_1e5_m_s": 2.91, "ballistic_conductance_1e15_S_m2": {"(001)": 0.357, "(100)": 0.444, "(010)": 0.302, "(110)": 0.428, "(101)": 0.443, "(011)": 0.342, "(111)": 0.426}}, "LAK": {"rho_lambda_1e-16_ohm_m2": {"along a": 14.9, "along b": 28.4, "along c": 23.8, "mean": 20.8}, "mean_speed_1e5_m_s": 3.16, "ballistic_conductance_1e15_S_m2": {"(001)": 0.317, "(100)": 0.441, "(010)": 0.287, "(110)": 0.424, "(101)": 0.436, "(011)": 0.315, "(111)": 0.419}}, "HSE06": {"rho_lambda_1e-16_ohm_m2": {"along a": 14.5, "along b": 29.3, "along c": 22.1, "mean": 20.3}, "mean_speed_1e5_m_s": 3.89, "ballistic_conductance_1e15_S_m2": {"(001)": 0.335, "(100)": 0.452, "(010)": 0.281, "(110)": 0.433, "(101)": 0.447, "(011)": 0.322, "(111)": 0.429}}, "r²SCAN with spin–orbit coupling": {"rho_lambda_1e-16_ohm_m2": {"along a": 15.4, "along b": 28.9, "along c": 22.8, "mean": 20.9}, "mean_speed_1e5_m_s": 3.0, "ballistic_conductance_1e15_S_m2": {"(001)": 0.323, "(100)": 0.431, "(010)": 0.284, "(110)": 0.414, "(101)": 0.428, "(011)": 0.317, "(111)": 0.411}}}, "at_0_K": {"Hall_coefficient_1e-10_m3_C": {"r²SCAN": {"equal_mean_free_paths": {"field along a": -8.6, "field along b": 0.637, "field along c": -0.344, "mean": -2.77}, "equal_relaxation_times": {"field along a": -5.03, "field along b": -1.06, "field along c": -2.86, "mean": -2.98}}}, "largest_change_of_a_component_with_finer_meshes_and_sheets_in_r²SCAN": {"equal_mean_free_paths": {"1e-10_m3_C": 0.015, "percent_of_the_largest_component": 0.2}, "equal_relaxation_times": {"1e-10_m3_C": 0.02, "percent_of_the_largest_component": 0.4}}}, "copper_calculated_likewise": {"Hall_coefficient_at_295_K_1e-10_m3_C": {"with_the_phonons'_scattering": {"r²SCAN": -0.399, "PBEsol": -0.389, "RPBE": -0.477}, "equal_mean_free_paths": {"r²SCAN": -0.357, "PBEsol": -0.358, "LAK": -0.35, "HSE06": -0.375}, "equal_relaxation_times": {"r²SCAN": -0.452, "PBEsol": -0.453, "LAK": -0.444, "HSE06": -0.472}}, "transverse_magnetoresistance_at_100_T_nm_percent": {"r²SCAN": 0.027, "PBEsol": 0.027, "LAK": 0.027, "HSE06": 0.028}}, "structure_in_r²SCAN": {"conventional_cell": {"lengths_A": [4.2886, 10.0463, 13.6661], "angles_deg": [90.0, 90.0, 90.0]}, "primitive_vectors_A": [[2.1443, -5.0231, 0.0], [2.1443, 5.0231, 0.0], [0.0, 0.0, 13.6661]], "fractional_sites": [["La", 0.9941, 0.0059, 0.25], ["La", 0.0059, 0.9941, 0.75], ["La", 0.7127, 0.2873, 0.1043], ["La", 0.2873, 0.7127, 0.6043], ["La", 0.7127, 0.2873, 0.3957], ["La", 0.2873, 0.7127, 0.8957], ["Ni", 0.298, 0.702, 0.25], ["Ni", 0.702, 0.298, 0.75], ["Ni", 0.5713, 0.4287, 0.5827], ["Ni", 0.4287, 0.5713, 0.0827], ["Ni", 0.5713, 0.4287, 0.9173], ["Ni", 0.4287, 0.5713, 0.4173], ["Zn", 0.0, 0.0, 0.0], ["Zn", 0.0, 0.0, 0.5]]}, "notes_on_the_results": {"doubts": ["In HSE06 the program warned of a possible lower state, with a gap or unpaired spins, though true metals can get that warning too. None was searched for.", "For a field along at least one axis, the Hall coefficient's sign depends on the scattering."]}, "run_times": ["r²SCAN relaxation of the crystal, with a search for lower electronic states, in our DFT code (14 atoms): 1,117 s on 32 vCPUs (Intel Xeon).", "r²SCAN Fermi sheets at 295 K, with their orbits in a magnetic field, in our DFT code, in which at least one calculation stopped for want of memory: 309 s on 16 vCPUs (Intel Xeon).", "r²SCAN Fermi sheets at 295 K, with their orbits in a magnetic field, in our DFT code (14 atoms): 105 s on 16 vCPUs (AMD EPYC).", "r²SCAN Fermi sheets at 0 K, with their orbits in a magnetic field, in our DFT code, 2 runs (14 atoms): 63 to 238 s each on 16 vCPUs (AMD EPYC).", "PBEsol Fermi sheets at 295 K, with their orbits in a magnetic field, in our DFT code, in which at least one calculation stopped for want of memory: 303 s on 16 vCPUs (AMD EPYC).", "PBEsol Fermi sheets at 295 K, with their orbits in a magnetic field, in our DFT code (14 atoms): 78 s on 16 vCPUs (AMD EPYC).", "LAK Fermi sheets at 295 K, with their orbits in a magnetic field, in our DFT code, in which at least one calculation stopped for want of memory: 668 s on 16 vCPUs (Intel Xeon).", "LAK Fermi sheets at 295 K, with their orbits in a magnetic field, in our DFT code (14 atoms): 139 s on 16 vCPUs (Intel Xeon).", "HSE06 Fermi sheets at 295 K, with their orbits in a magnetic field, in our DFT code (14 atoms): 823 s on 16 vCPUs (Intel Xeon).", "r²SCAN with spin–orbit coupling Fermi sheets at 295 K, with their orbits in a magnetic field, in our DFT code, in which at least one calculation stopped for want of memory: 1,175 s on 16 vCPUs (Intel Xeon).", "r²SCAN with spin–orbit coupling Fermi sheets at 295 K, with their orbits in a magnetic field, in our DFT code (14 atoms): 474 s on 16 vCPUs (Intel Xeon).", "r²SCAN Fermi sheets at 295 K, for the sum over their triangles, in our DFT code (14 atoms): 871 s on 16 vCPUs (Intel Xeon).", "PBEsol Fermi sheets at 295 K, for the sum over their triangles, in our DFT code, 2 runs (14 atoms): 144 to 708 s each on 16 vCPUs (Intel Xeon).", "LAK Fermi sheets at 295 K, for the sum over their triangles, in our DFT code (14 atoms): 82 s on 16 vCPUs (AMD EPYC).", "r²SCAN with spin–orbit coupling Fermi sheets at 295 K, for the sum over their triangles, in our DFT code (14 atoms): 346 s on 16 vCPUs (AMD EPYC)."]}